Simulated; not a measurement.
{"formula": "YSc2AuO", "space_group": "P4/mmm", "property": "relaxed structure and formation energy", "method": {"name": "r²SCAN", "program": "our DFT code", "known_error": "On compounds other than oxides and halides in our tests, it missed measured formation enthalpies by 0.06 eV per atom and volumes by 1.6% on average. Its competing phases and elements may have used any of our builds. Put on one zero, their energies agreed within 0.13 meV per atom in nine of ten, but about one magnetic run in fifty ended in another state."}, "notes": ["A learned potential took the relaxation's first steps, and DFT finished it. No distortion of lower symmetry was looked for, except any that an order of spins or orbitals brings, so the crystal may be unstable against one.", "The values with spin–orbit coupling rest on a further run, with no atom moved. All the others leave it out. In our tests on six compounds, our DFT code and VASP differed by 0.01 eV per atom on average in the coupling's effect on the formation energy.", "The hull is built from a list of measured and predicted phases of these elements, in the same method. Most of those were relaxed by a learned potential and then loosely by DFT, which in a few left the potential's cell as it was.", "In our tests the cohesive energies of 22 transition metals missed by 0.4 eV per atom on average, and a compound carries its elements' errors in proportion.", "The states at the Fermi level are averaged over about 0.1 eV.", "The formation energy is relative to hcp Y (ferromagnetic in r²SCAN, unlike the real metal; the moments lower that metal by about 40 meV per Y atom), hcp Sc (ferromagnetic in r²SCAN, unlike the real metal; the moments lower that metal by about 40 meV per Sc atom), fcc Au and O₂ molecules.", "Our list of phases has no other structure of this formula, so none was compared."], "structure": {"cell": {"a": 4.389, "c": 4.658}, "sites": [["Y", "1a", 0, 0, 0], ["Sc", "2e", 0, 0.5, 0.5], ["Au", "1c", 0.5, 0.5, 0], ["O", "1b", 0, 0, 0.5]], "relaxed_in": "r²SCAN", "before_relaxation": {"source": "a calculated one from the Alexandria database", "space_group": "P4/mmm", "cell": {"a": 4.41, "c": 4.71}, "sites": [["Y", "1a", 0, 0, 0], ["Sc", "2e", 0, 0.5, 0.5], ["Au", "1c", 0.5, 0.5, 0], ["O", "1b", 0, 0, 0.5]]}}, "values": {"formation_energy_eV_per_atom": -1.672, "energy_above_hull_meV_per_atom": 91, "cohesive_energy_eV_per_atom": 5.36, "band_gap_eV": 0.0, "states_at_fermi_level_per_eV_per_atom": 0.72, "unenhanced_sommerfeld_coefficient_mJ_per_K2_per_mol_of_atoms": 1.7, "density_g_per_cm3": 7.25, "volume_Å3_per_atom": 17.94, "magnetic_order": "none", "formation_energy_with_spin_orbit_eV_per_atom": -1.693, "band_gap_with_spin_orbit_eV": 0.0, "states_at_fermi_level_with_spin_orbit_per_eV_per_atom": 0.69, "dimensions_of_bonding": 3, "is_polar": false, "nearest_neighbours_Å": {"Sc–O": 2.19, "Y–O": 2.33, "Y–Au": 3.1}, "neighbours": {"Y": "2 O at 2.33 Å (180° apart), 4 Au at 3.10 Å and 8 Sc at 3.20 Å", "Sc": "2 O at 2.19 Å (180° apart), 4 Sc at 3.10 Å, 4 Y at 3.20 Å and 4 Au at 3.20 Å", "Au": "4 Y at 3.10 Å and 8 Sc at 3.20 Å [cuboctahedron]", "O": "4 Sc at 2.19 Å and 2 Y at 2.33 Å [OSc₄Y₂ octahedron]"}, "lowest_mixture_of_other_formulas": [{"formula": "Sc3AuO", "space_group": "I4/mcm", "share_of_atoms": 0.667, "formation_energy_eV_per_atom": -1.787, "structure_is_from": "OQMD"}, {"formula": "Y2Au", "space_group": "Pnma", "share_of_atoms": 0.2, "formation_energy_eV_per_atom": -0.709, "structure_is_from": "the Materials Project"}, {"formula": "Y2O3", "space_group": "Ia-3", "share_of_atoms": 0.111, "formation_energy_eV_per_atom": -3.871, "structure_is_from": "the Materials Project"}, {"formula": "Y", "share_of_atoms": 0.022}], "energy_above_that_mixture_meV_per_atom": 91}, "notes_on_the_results": {"notes": ["No lower state came from starting with parallel or opposed spins."]}, "run_times": {"relaxation_and_ground_state": ["The learned potential PET-MAD, first guess at the structure, which DFT may not use (5 atoms): 11 s on 4 vCPUs (Intel Xeon).", "Our DFT code, r²SCAN single point, 18 runs: from 4 s (5 atoms, 400 k-points, light settings) to 57 s (10 atoms, 160 k-points, spin-polarised, light settings) on 4 vCPUs, summing to 4.0 min.", "Our DFT code, r²SCAN single point (10 atoms, 200 k-points, spin-polarised, light settings): 13 s on 16 vCPUs (Intel Xeon).", "Our DFT code, r²SCAN relaxation (5 atoms, 400 k-points, 5 steps): 12 s on 4 vCPUs (Intel Xeon).", "Our DFT code, r²SCAN single point with band energies (5 atoms, 490 k-points, bands at 234 k-points): 26 s on 4 vCPUs (Intel Xeon).", "Our DFT code, r²SCAN single point with density of states (5 atoms, 250 k-points, 2,000-point k-mesh for the density of states): 7 s on 4 vCPUs (AMD EPYC).", "Our DFT code, r²SCAN+SOC single point with density of states (5 atoms, 250 k-points, 2,000-point k-mesh for the density of states): 19 s on 16 vCPUs (Intel Xeon).", "Together these used 28 vCPU-minutes."]}}